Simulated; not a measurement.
{"formula": "Ti5NbAl2", "space_group": "I4/mmm", "property": "Bader charges", "method": {"name": "r²SCAN, with Bader's analysis of the density", "program": "our DFT code", "known_error": "In our tests on over 100 crystals, our DFT code's and VASP's mean charges of an element differed by 0.01 e in the median, and by about 0.3 e at most, in perchlorates, where our DFT code's match a calculation with all the electrons."}, "notes": ["Sites are numbered by element in the order of the structure's list, and are given only where an element's atoms differ by 0.05 e or more.", "A Bader charge is not an oxidation state: in a salt it's usually smaller, and in an alloy it also counts how the atoms share the space.", "Our own script averages the atoms' charges, and gives any maximum of the density on a bond between two like atoms of a non-metal or metalloid to those atoms.", "Electrons between the atoms, as in an electride, count as an atom's unless the density has a maximum there.", "The remaining notes are on the crystal's structure and ground state.", "r²SCAN can give a metal moments that are too large, or that the real one lacks, and can choose the wrong order."], "structure": {"cell": {"a": 4.639, "c": 12.582}, "sites": [["Ti", "2a", 0, 0, 0], ["Ti", "8g", 0, 0.5, 0.1235], ["Nb", "2b", 0, 0, 0.5], ["Al", "4e", 0, 0, 0.2508]], "relaxed_in": "r²SCAN", "starting_structure": "a calculated one from the Alexandria database"}, "values": {"mean_charges_e": {"Ti": 0.68, "Nb": -1.37, "Al": -1.01}, "charges_of_unlike_sites_e": {"Ti1": 0.53, "Ti2": 0.72}, "mean_basin_volumes_Å3": {"Ti": 13.6, "Nb": 24.8, "Al": 21.2}}, "ground_state": {"method": "r²SCAN", "program": "our DFT code", "energy_above_hull_meV_per_atom": 73, "magnetic_order": "antiferromagnetic"}, "run_times": {"this_property": ["Our DFT code, r²SCAN single point with Bader charges (16 atoms, 392 k-points, spin-polarised): 55 s on 16 vCPUs (Intel Xeon)."]}}